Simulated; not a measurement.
{"formula": "Ba2InO3Br", "space_group": "P4/nmm", "property": "Bader charges", "method": {"name": "r²SCAN, with Bader's analysis of the density", "program": "our DFT code", "known_error": "In our tests on over 100 crystals, our DFT code's and VASP's mean charges of an element differed by 0.01 e in the median, and by about 0.3 e at most, in perchlorates, where our DFT code's match a calculation with all the electrons."}, "notes": ["A Bader charge is not an oxidation state: in a salt it's usually smaller, and in an alloy it also counts how the atoms share the space.", "Our own script averages the atoms' charges, and gives any maximum of the density on a bond between two like atoms of a non-metal or metalloid to those atoms.", "The remaining notes are on the crystal's structure and ground state.", "The gap in r²SCAN is typically 20 to 30% too narrow, by our tests."], "structure": {"origin_choice": 2, "cell": {"a": 4.26, "c": 15.612}, "sites": [["Ba", "2c", 0.25, 0.25, 0.0912], ["Ba", "2c", 0.25, 0.25, 0.3374], ["In", "2c", 0.25, 0.25, 0.7947], ["O", "2c", 0.25, 0.25, 0.9284], ["O", "4f", 0.75, 0.25, 0.2277], ["Br", "2c", 0.25, 0.25, 0.5779]], "relaxed_in": "r²SCAN", "starting_structure": "a calculated one from the Materials Project"}, "values": {"mean_charges_e": {"Ba": 1.54, "In": 1.85, "O": -1.39, "Br": -0.77}, "mean_basin_volumes_Å3": {"Ba": 24.3, "In": 12.4, "O": 15.3, "Br": 34.9}}, "ground_state": {"method": "r²SCAN", "program": "our DFT code", "energy_above_hull_meV_per_atom": 0, "magnetic_order": "none"}, "run_times": {"this_property": ["Our DFT code, r²SCAN single point with Bader charges (14 atoms, 144 k-points): 15 s on 4 vCPUs (AMD EPYC)."]}}